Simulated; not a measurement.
{"formula": "CaBiInCl6", "space_group": "P-31c", "property": "electric field gradients and quadrupole couplings", "method": {"name": "r²SCAN+rVV10", "program": "dft", "known_error": "In our tests on 74 crystals, 83 quadrupole couplings of various elements lay typically 10% from the measured ones, and within 25% four times in five, though small ones can be far off."}, "notes": ["The gradients are for atoms at rest. Vzz is the tensor's principal value of largest size. A coupling is the size of eQVzz/h, for the isotope's tabulated quadrupole moment Q (Stone, IAEA, INDC(NDS)-0833, 2021, and for Bi arXiv:2503.19488). The gradients are calculated with harder PAW data than usual, which can change the gradients at elements other than Bi by about a tenth.", "Spin–orbit coupling is left out, which can move the gradients at and beside Bi and In. In our tests it moved some heavy elements' by next to nothing, and Bi's in Bi₂Se₃ by over half.", "The remaining notes are on the crystal's structure and ground state.", "Without spin–orbit coupling, the gap in r²SCAN+rVV10 of a compound of Pb, Bi or Po can be far wider than the real one, as it is in PbTe and Bi₂Te₃.", "With spin–orbit coupling a gap in r²SCAN+rVV10 is usually too narrow, so it needn't be nearer the real one than the gap without."], "structure": {"cell": {"a": 7.107, "c": 12.985}, "sites": [["Ca", "2c", "1/3", "2/3", 0.25], ["Bi", "2d", "2/3", "1/3", 0.25], ["In", "2b", 0, 0, 0], ["Cl", "12i", 0.0013, 0.3703, 0.6314]], "relaxed_in": "r²SCAN+rVV10", "starting_structure": "a calculated one from the Alexandria database"}, "values": {"sites": {"Ca": {"Vzz_1e21_V_per_m2": 0.35, "asymmetry": 0.0, "isotope": "43Ca", "quadrupole_coupling_size_MHz": 0.345, "highest_NQR_line_MHz": 0.074}, "Bi": {"Vzz_1e21_V_per_m2": 2.54, "asymmetry": 0.0, "Vzz_axis": "along c", "isotope": "209Bi", "quadrupole_coupling_size_MHz": 25.9, "highest_NQR_line_MHz": 4.32}, "In": {"Vzz_1e21_V_per_m2": 0.38, "asymmetry": 0.0, "isotope": "115In", "quadrupole_coupling_size_MHz": 7.09, "highest_NQR_line_MHz": 1.18}, "Cl": {"Vzz_1e21_V_per_m2": 8.36, "asymmetry": 0.58, "isotope": "35Cl", "quadrupole_coupling_size_MHz": 16.5, "highest_NQR_line_MHz": 8.7}}}, "ground_state": {"method": "r²SCAN+rVV10", "program": "dft", "energy_above_hull_meV_per_atom": 84, "magnetic_order": "none"}, "notes_on_the_results": {"notes": ["By Löwdin's projections, Bi's p orbital along the axis of Vzz holds 0.59 electrons, and the two across it 0.61 each on average. These counts move charge from anions to cations, so they compare only between sites with like neighbours, and to about 0.03 electron. In our tests an imbalance of under 0.2 electron followed the gradient poorly."]}, "run_times": {"this_property": ["r²SCAN+rVV10 single point with electric field gradients (18 atoms, 75 k-points, 800 eV cutoff): 29 s on 16 vCPUs (Intel Xeon).", "r²SCAN+rVV10 single point (18 atoms, 75 k-points): 11 s on 16 vCPUs (Intel Xeon).", "Together these used 11 vCPU-minutes."]}}